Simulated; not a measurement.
{"formula": "NiInHfTe3", "space_group": "P2_1/m", "property": "relaxed structure and formation energy", "method": {"name": "r²SCAN+rVV10", "program": "dft"}, "notes": ["A learned potential took the relaxation's first steps, and DFT finished it. No distortion of lower symmetry was looked for, except any that an order of spins or orbitals brings, so the crystal may be unstable against one.", "The values with spin–orbit coupling rest on a further run, with no atom moved. All the others leave it out.", "The hull is built from a list of measured and predicted phases of these elements, in the same method. Most of those were relaxed by a learned potential and then loosely by DFT, which in a few left the potential's cell as it was.", "In our tests the cohesive energies of 22 transition metals missed by 0.4 eV per atom on average, and a compound carries its elements' errors in proportion.", "The states at the Fermi level are averaged over about 0.1 eV.", "A label such as Te1 counts that element's sites, in the structure's order.", "Our list of phases has no other structure of this formula, so none was compared."], "values": {"formation_energy_eV_per_atom": -0.543, "energy_above_hull_meV_per_atom": 143, "cohesive_energy_eV_per_atom": 4.17, "band_gap_eV": 0.0, "states_at_fermi_level_per_eV_per_atom": 0.43, "unenhanced_sommerfeld_coefficient_mJ_per_K2_per_mol_of_atoms": 1.02, "density_g_per_cm3": 7.54, "volume_Å3_per_atom": 26.97, "magnetic_order": "none", "formation_energy_with_spin_orbit_eV_per_atom": -0.537, "band_gap_with_spin_orbit_eV": 0.0, "states_at_fermi_level_with_spin_orbit_per_eV_per_atom": 0.41, "dimensions_of_bonding": 3, "is_polar": false, "nearest_neighbours_Å": {"Ni–Te": 2.54, "Hf–Te": 2.8, "In–Te": 3.23}, "neighbours": {"Ni": "4 Te (2 at 2.54 and 2 at 2.55 Å), 2 Ni at 2.88 Å and 2 Hf at 2.99 Å [NiTe₄ tetrahedron, angles 95 to 120°]", "In": "7 Te at 3.23 to 3.53 Å", "Hf": "6 Te at 2.80 to 2.97 Å and 2 Ni at 2.99 Å [HfTe₆ octahedron, angles 81 to 103°]", "Te1": "1 Ni at 2.55 Å, 2 Hf at 2.84 Å and 3 In (2 at 3.33 and 1 at 3.53 Å)", "Te2": "3 Hf (2 at 2.92 and 1 at 2.97 Å) and 2 In at 3.23 Å", "Te3": "3 Ni (2 at 2.54 and 1 at 2.55 Å), 1 Hf at 2.80 Å and 2 In at 3.35 Å"}, "shortest_distances_of_other_pairs_Å": {"In–In": 3.92, "Hf–Hf": 3.92}, "lowest_mixture_of_other_formulas": [{"formula": "NiHfTe2", "space_group": "P3m1", "share_of_atoms": 0.667, "formation_energy_eV_per_atom": -0.81, "structure_is_from": "our own calculations"}, {"formula": "InTe", "space_group": "R3m", "share_of_atoms": 0.333, "formation_energy_eV_per_atom": -0.439, "structure_is_by_analogy": true}], "energy_above_that_mixture_meV_per_atom": 143}, "structure": {"cell": {"a": 9.038, "b": 3.922, "c": 9.816, "beta": 111.5}, "sites": [["Ni", "2e", 0.0901, 0.25, 0.1054], ["In", "2e", 0.232, 0.25, 0.7503], ["Hf", "2e", 0.7047, 0.25, 0.6765], ["Te", "2e", 0.0873, 0.25, 0.3644], ["Te", "2e", 0.5447, 0.25, 0.3522], ["Te", "2e", 0.788, 0.25, 0.9805]], "relaxed_in": "r²SCAN+rVV10", "before_relaxation": {"source": "a calculated one from the Alexandria database", "space_group": "P2_1/m", "cell": {"a": 9.342, "b": 3.934, "c": 10, "beta": 112.83}, "sites": [["Ni", "2e", 0.0907, 0.25, 0.1061], ["In", "2e", 0.233, 0.25, 0.7448], ["Hf", "2e", 0.7056, 0.25, 0.6766], ["Te", "2e", 0.0916, 0.25, 0.3641], ["Te", "2e", 0.5391, 0.25, 0.3536], ["Te", "2e", 0.792, 0.25, 0.9806]]}}, "notes_on_the_results": {"notes": ["Through its 4 Te, Ni shares edges with 2 Ni, 3 In and 2 Hf, and corners with 2 Ni (Ni–Te–Ni 101°), 3 In and 1 Hf. Through its 7 Te, In shares faces with 2 In, edges with 3 Ni, 2 In and 4 Hf, and corners with 3 Ni and 6 Hf. Through its 6 Te, Hf shares edges with 2 Ni, 4 In and 4 Hf, and corners with 1 Ni and 6 In.", "The formation energy is relative to ferromagnetic fcc Ni, fcc In, hcp Hf and trigonal Te.", "No lower state came from starting with parallel or opposed spins."], "on_the_method": {"known_error": "On compounds with a large volume per atom in our tests, it missed measured formation enthalpies by 0.06 eV per atom and volumes by 1.7% on average. Its competing phases and elements may have used any of our builds. Put on one zero, their energies agreed within 0.13 meV per atom in nine of ten, but about one magnetic run in fifty ended in another state."}}, "run_times": {"relaxation_and_ground_state": ["The learned potential PET-OMat, first guess at the structure, which DFT may not use (12 atoms): 8 s on 4 vCPUs (AMD EPYC).", "r²SCAN+rVV10 single point (12 atoms, 32 k-points, spin-polarised): 45 s on 4 vCPUs (Intel Xeon).", "r²SCAN+rVV10 single point, 10 runs (light settings): from 10 s (12 atoms, 120 k-points) to 63 s (24 atoms, 60 k-points, spin-polarised) on 16 vCPUs (Intel Xeon), summing to 4.4 min.", "r²SCAN+rVV10 relaxation, 2 runs (12 atoms): 37 s (120 k-points, 8 steps) and 65 s (280 k-points, 5 steps) on 16 vCPUs (Intel Xeon).", "r²SCAN+rVV10 single point with band energies (12 atoms, 144 k-points, bands at 234 k-points): 52 s on 16 vCPUs (Intel Xeon).", "r²SCAN+rVV10 single point with density of states (12 atoms, 70 k-points, 560-point k-mesh for the density of states): 20 s on 16 vCPUs (Intel Xeon).", "r²SCAN+rVV10+SOC single point with density of states (12 atoms, 70 k-points, 560-point k-mesh for the density of states): 94 s on 16 vCPUs (Intel Xeon).", "Together these used 2.4 vCPU-hours."]}}